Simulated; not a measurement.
{"formula": "RhAuAl2", "space_group": "Amm2", "property": "plasma frequency and Fermi velocity", "method": {"name": "r²SCAN", "program": "The DFT code and BoltzTraP2 26.3.1", "known_error": "In our tests on 28 metals, its plasma frequencies missed the measured ones by 13% in the median and were mostly too high, most of all in the magnets Fe and FeSn, at 1.7 and 2.6 times the measured."}, "notes": ["BoltzTraP2 interpolated the bands from 1356 irreducible k-points. The sums over the Fermi surface are at 300 K, without spin–orbit coupling. The plasma frequency is Drude's, unscreened. All electrons are taken to have one mean free path λ, which isn't calculated. Correlations that make electrons heavier are left out."], "structure": {"cell": {"a": 2.907, "b": 3.048, "c": 13.826}, "sites": [["Rh", "2a", 0, 0, 0], ["Au", "2a", 0, 0, 0.2277], ["Al", "2b", 0.5, 0, 0.3899], ["Al", "2b", 0.5, 0, 0.6059]], "relaxed_in": "r²SCAN", "starting_structure": "a calculated one from the Alexandria database"}, "values": {"plasma_frequency_eV": 5.48, "rms_fermi_velocity_1e5_m_per_s": 7.23, "resistivity_times_mean_free_path_1e-16_ohm_m2": 12.9, "lowest_plasma_frequency_eV": 5.26, "highest_plasma_frequency_eV": 5.72, "resistivity_times_mean_free_path_along_best_axis_1e-16_ohm_m2": 11.9, "resistivity_times_mean_free_path_along_worst_axis_1e-16_ohm_m2": 15.4}, "ground_state": {"method": "r²SCAN", "program": "dft", "energy_above_hull_meV_per_atom": 84, "magnetic_order": "none"}, "notes_on_the_results": {"notes": ["The plasma frequency is 5.72 eV along b, 5.46 along a and 5.26 along c, with a root mean square of 5.48. On their own k-mesh, these sums have 0.34 states per eV and atom at the Fermi level.", "The resistivity times λ is 11.9 × 10⁻¹⁶ Ω m² along a, 11.9 along b and 15.4 along c, with a harmonic mean of 12.9."]}, "run_times": {"this_property": ["r²SCAN single point with band energies, 4 runs (4 atoms, 720 k-points): from 11 s to 18 s (both of those: bands at 320 k-points) on 4 vCPUs (Intel Xeon), summing to 63 s.", "r²SCAN single point with band energies (4 atoms, 720 k-points, bands at 1,356 k-points): 16 s on 16 vCPUs (Intel Xeon).", "BoltzTraP2, band interpolation and Boltzmann transport, 3 runs (4 atoms, 4 bands): from 10 s (570 irreducible k-points) to 14 s (1,356 irreducible k-points) on 4 vCPUs (Intel Xeon), summing to 35 s.", "Together these used 11 vCPU-minutes."]}}